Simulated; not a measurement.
{"formula": "La2NiIrGe4", "space_group": "Amm2", "property": "orbital make-up of the electronic states", "method": {"name": "r²SCAN, with Löwdin's projections of the states", "program": "our DFT code", "known_error": "In our tests on 61 crystals, our DFT code and VASP agreed within 0.05 eV on a centre and 1 point on a share nine times in ten, but another choice of orbitals often changes a share by 10 to 60% of itself, and typically moves a centre by 0.1 eV, or by 0.3 for an early metal's d and 0.7 for a metal's p."}, "notes": ["Our DFT code projects the states on free atoms' orbitals, made orthogonal by Löwdin's method, and our own script averages over energy, so counts and shares are approximate.", "A shell's centre is the mean energy of the middle 80% of its filled states, over all its element's atoms, and its marks are the means around their 10% and 90% points. Its count includes its share of the bonds, so a formally empty shell has one too.", "Energies are from the Fermi level, and states are counted down to −12 eV, or −17 for La 5d, Ge 4s and Ge 4p. A shell may have gaps between its marks, so its centre is a mean and needn't be a level. Weight in a distant band can pull a mark far out, and the centre too.", "Densities of states are of both spins, and are converged to about 5%, except beside narrow peaks and in dips. Those at the Fermi level are averaged over about 0.1 eV, so beside a steep edge they take in its tail.", "The rest of the states lies in shells that aren't named, such as most elements' outer s, or in no orbital, as between the atoms. Most metals' empty p shells aren't projected on, so their neighbours' counts and shares take in part of that weight.", "The d shell of La is wide enough to take in part of the neighbours' states, so its weight in the filled states and at the Fermi level can be too high.", "The f shell of La is empty in the free atom, so its count is mixed in from other states, and its weight in the filled states and at the Fermi level depends much on the projection.", "These states are calculated without spin–orbit coupling, which would split Ir 5d."], "structure": {"cell": {"a": 4.312, "b": 4.37, "c": 17.081}, "sites": [["La", "2a", 0, 0, 0], ["La", "2b", 0.5, 0, 0.2183], ["Ni", "2a", 0, 0, 0.7896], ["Ir", "2b", 0.5, 0, 0.4268], ["Ge", "2a", 0, 0, 0.3544], ["Ge", "2a", 0, 0, 0.6528], ["Ge", "2b", 0.5, 0, 0.5685], ["Ge", "2b", 0.5, 0, 0.854]], "relaxed_in": "r²SCAN", "starting_structure": "a calculated one from the Open Quantum Materials Database"}, "values": {"filled_shells": {"La 5d": {"electrons_per_atom": 2.2, "centre_eV": -2.66, "lower_mark_eV": -8.5, "upper_mark_eV": -0.4}, "La 4f": {"electrons_per_atom": 0.2, "centre_eV": -1.81, "lower_mark_eV": -5.5, "upper_mark_eV": -0.2}, "Ni 3d": {"electrons_per_atom": 8.8, "centre_eV": -2.12, "lower_mark_eV": -3.4, "upper_mark_eV": -1.0}, "Ir 5d": {"electrons_per_atom": 8.1, "centre_eV": -2.98, "lower_mark_eV": -5.3, "upper_mark_eV": -1.1}, "Ge 4s": {"electrons_per_atom": 1.4, "centre_eV": -8.86, "lower_mark_eV": -10.6, "upper_mark_eV": -4.2}, "Ge 4p": {"electrons_per_atom": 2.8, "centre_eV": -3.16, "lower_mark_eV": -6.9, "upper_mark_eV": -0.8}}, "states_at_the_fermi_level_per_eV_per_atom": 0.47, "mean_states_per_eV_per_atom_in_ranges_from_the_fermi_level": {"−1.5 to 0 eV": 0.66, "−0.3 to 0 eV": 0.45, "0 to 0.3 eV": 0.45, "0 to 1.5 eV": 0.37}, "shares_at_the_fermi_level_percent": {"Ge 4p": 30, "La 5d": 27, "Ni 3d": 16, "Ir 5d": 11, "Ge 4s": 5, "La 4f": 5, "the rest": 6}, "states_at_the_fermi_level_per_eV_per_atom_of_its_element": {"La 5d": 0.5, "La 4f": 0.091, "Ni 3d": 0.59, "Ir 5d": 0.41, "Ge 4s": 0.05, "Ge 4p": 0.28}}, "ground_state": {"method": "r²SCAN", "program": "our DFT code", "energy_above_hull_meV_per_atom": 7, "magnetic_order": "none"}, "notes_on_the_results": {"notes": ["Within 1.5 eV of the Fermi level the density of states, per eV and atom and averaged over about 0.1 eV, is highest (1.03) at the lower end of that range. Within 1.5 eV of the Fermi level it is lowest (0.26) at +1.05 eV."]}, "run_times": {"this_property": ["Our DFT code, r²SCAN single point with density of states (8 atoms, 648 k-points, 3,840-point k-mesh for the density of states): 65 s on 16 vCPUs (AMD EPYC)."]}}